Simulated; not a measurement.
{"formula": "ZrO2", "space_group": "Pca2_1", "property": "surface energy and band edges", "of": {"face": "(0 1 0)", "termination": "O, with Zr at 1.01 Å, O at 2.01 Å and O at 2.38 Å beneath it as cut"}, "method": {"name": "r²SCAN on a slab, with HSE06 for the band edges that are marked so", "program": "dft", "known_error": "In our tests on ten faces, ionisation energies were on average 0.4 eV off in HSE06 and 0.8 in r²SCAN, and up to 1.1 and 1.7 too low (MgO), and seven faces' affinities 0.3 and 0.4 eV off on average, and up to 0.9 and 1.2; the surface energy is untested."}, "notes": ["The band edges are the crystal's own, and leave out the face's states in the gap.", "The cut breaks 14.8 Zr–O (2.04 Å) bonds per nm², for the two new faces together.", "The slab is bare and stoichiometric. A learned potential (PET-OMat) chose its cut and starting positions, from which r²SCAN relaxed it, with its middle held. A reconstruction may have been missed.", "The remaining notes are on the crystal's structure and ground state.", "The gap in r²SCAN is typically 20 to 30% too narrow, by our tests."], "structure": {"cell": {"a": 5.287, "b": 5.073, "c": 5.098}, "sites": [["Zr", "4a", 0.0306, 0.2335, 0], ["O", "4a", 0.1341, 0.4322, 0.3584], ["O", "4a", 0.2294, 0.9636, 0.7512]], "relaxed_in": "r²SCAN", "starting_structure": "a calculated one from the Materials Project", "slab": {"atoms": 48, "thickness_A": 20.3, "surface_cell": {"a": 5.1, "b": 5.29, "gamma": 90.0}}}, "values": {"surface_energy_J_per_m2": 1.93, "ionisation_energy_eV": 7.63, "electron_affinity_eV": 3.24, "ionisation_energy_hse06_eV": 8.41, "electron_affinity_hse06_eV": 2.91, "gap_at_face_eV": 3.9, "filled_surface_states_above_valence_top_eV": 0.31, "empty_surface_states_below_conduction_bottom_eV": 0.18, "tensile_surface_stress_averaged_over_directions_N_per_m": -0.7, "outer_atoms_move_out_from_slab_middle_A": {"O": -0.06}}, "measured": ["Measured on ZrO2 (phase not stated): electron affinity 2.4 eV.", "Measured on ZrO2 (phase not stated): electron affinity 2.07 eV.", "Measured on ZrO2 (monoclinic, P21/c): mean surface energy 3.4 J/m² (surface enthalpy, anhydrous surface, averaged over facets, calorimetry on nanoparticles).", "Measured on ZrO2 (monoclinic, P21/c): mean surface energy 2.9 J/m² (surface enthalpy, hydrated surface, averaged over facets, calorimetry on nanoparticles).", "Measured on ZrO2 (amorphous): mean surface energy 0.5 J/m² (surface in air, drop solution calorimetry)."], "ground_state": {"method": "r²SCAN", "program": "dft", "energy_above_hull_meV_per_atom": 17, "magnetic_order": "none"}, "notes_on_the_results": {"notes": ["The remaining notes are on the crystal's structure and ground state.", "The crystal lies 17 meV per atom above another structure of this formula, a measured one (COD 2300296) in space group P2_1/c."]}, "run_times": {"this_property": ["The learned potential PET-OMat, first guess at the structure, which DFT may not use (12 atoms): 16 s on 4 vCPUs (AMD EPYC).", "The learned potential PET-OMat, screening and relaxations of candidate slabs, 4 runs (at most 128 atoms): from 65 s (1 face) to 4.5 min (12 faces) on 16 vCPUs, summing to 8.2 min.", "r²SCAN relaxation in a fixed cell, 5 runs (cell with vacuum): from 43 s (36 atoms, 12 k-points, 6 steps) to 2.2 min (60 atoms, 12 k-points, 7 steps) on 16 vCPUs (AMD EPYC), summing to 7.5 min.", "r²SCAN single point, 9 runs: from 10 s (12 atoms, 80 k-points) to 1.7 min (36 atoms, 16 k-points, cell with vacuum) on 4 vCPUs, summing to 5.9 min.", "r²SCAN single point (60 atoms, 12 k-points, cell with vacuum): 24 s on 16 vCPUs (AMD EPYC).", "r²SCAN single point with band energies, 2 runs (cell with vacuum): 1.7 min (60 atoms, 12 k-points, bands at 22 k-points) and 2.1 min (48 atoms, 16 k-points, bands at 28 k-points) on 16 vCPUs.", "r²SCAN single point with band energies, 2 runs (12 atoms, bands at 1 k-point): 4 s (36 k-points) and 5 s (54 k-points) on 4 vCPUs (AMD EPYC).", "HSE06 single point with band energies (12 atoms, 36 k-points, bands at 3 k-points): 17 s on 16 vCPUs (AMD EPYC).", "HSE06 single point, 2 runs (36 atoms, cell with vacuum): 94 s (9 k-points) and 3.0 min (6 k-points) on 16 vCPUs (AMD EPYC).", "Together these used 7.0 vCPU-hours.", "These runs were for 3 cuts of its faces together."]}}